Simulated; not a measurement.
{"formula": "SrAg2F8", "space_group": "I422", "property": "effective masses", "method": {"name": "r²SCAN without spin–orbit coupling or phonons, as the bare bands' conductivity masses, averaged over each edge's carriers at 300 K", "program": "The DFT code and BoltzTraP2 26.3.1"}, "notes": ["A carrier's mass is the harmonic mean over directions.", "The distance to the next band is the least at one k-point, among the states within 0.1 eV of the edge.", "Coordinates of k are in the reciprocal axes of the conventional cell.", "The remaining notes are on the crystal's structure and ground state.", "In our tests on oxides and fluorides of Cu or Ag that is beyond divalent, the gap in r²SCAN was typically 45 to 65% narrower than HSE06's, which may itself be too wide."], "caution": "Some of these results are doubtful; see the notes after them.", "values": {"electron_mass_mₑ": 4.9, "electron_masses_by_direction_mₑ": {"in the ab plane": 9.1, "along c": 2.6}, "electron_density_of_states_mass_mₑ": 7.8, "effective_density_of_conduction_states_at_300_K_per_cm3": 5.5e+20, "conduction_bottom_at": "zone-boundary point k = (0.5, 0.5, 0)", "distance_to_the_next_conduction_band_eV": 0.07, "hole_mass_mₑ": 3.9, "hole_masses_by_direction_mₑ": {"in the ab plane": 2.9, "along c": 13}, "hole_density_of_states_mass_mₑ": 4.0, "effective_density_of_valence_states_at_300_K_per_cm3": 2e+20, "valence_top_at": "zone-boundary point k = (0, 0, 1)", "distance_to_the_next_valence_band_eV": 0.07}, "structure": {"cell": {"a": 5.58, "c": 11.258}, "sites": [["Ag", "4d", 0, 0.5, 0.25], ["Sr", "2a", 0, 0, 0], ["F", "16k", 0.1705, 0.3194, 0.8684]], "relaxed_in": "r²SCAN", "starting_structure": "a calculated one, made by putting other elements into a structure from the Materials Project or the Crystallography Open Database and relaxing it with the learned potential PET-OMat"}, "ground_state": {"method": "r²SCAN", "program": "dft", "energy_above_hull_meV_per_atom": 0, "magnetic_order": "none"}, "notes_on_the_results": {"notes": ["The gap of these bands, 1.97 eV, is well under HSE06's with spin–orbit coupling, 3.59, so their edges may be other states than the real ones, or have other shapes."], "on_the_method": {"known_error": "We have no test on bands as narrow as its electrons' and holes', whose masses depend strongly on the functional, and whose real carriers often hop as small polarons."}}, "run_times": {"this_property": ["r²SCAN single point with band energies, 2 runs (11 atoms, 75 k-points): 8 s (bands at 38 k-points) and 11 s (bands at 73 k-points) on 4 vCPUs (AMD EPYC).", "r²SCAN single point with band energies, 3 runs (11 atoms, 75 k-points): from 17 s (bands at 212 k-points) to 24 s (bands at 320 k-points) on 16 vCPUs (AMD EPYC), summing to 60 s.", "BoltzTraP2, band interpolation and Boltzmann transport (11 atoms, 6 bands, 283 irreducible k-points): 10 s on 4 vCPUs (AMD EPYC).", "Together these used 18 vCPU-minutes."]}}